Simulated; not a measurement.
{"material": "amorphous SiO₂/largely crystalline HfO₂ with an oxide layer of 50% W and 50% Zr", "family": "dipole layers between amorphous silica and largely crystalline hafnia", "design": {"dopant": "W", "codopant": "Zr", "share": 50}, "added_cations_1e14_per_cm2": {"W": 3.63, "Zr": 3.63}, "method": "Learned potentials made this structure. NEP89 quenched the two films, and PET-MAD relaxed them, and then, with every mass set to 25 u, melted the middle of the stack at 5000 K, held it at 3200 K for 4.5 ps, cooled it to 1400 K in 9 ps and then to 100 K, and relaxed it. r²SCAN at 500 eV (PAW, Γ point, dipole correction) then relaxed it for up to 12 steps, towards 0.12 eV/Å. Atoms tagged 0 stayed where the potentials put them, and those tagged 2 moved as one body. The undoped stacks' and crystalline oxides' values were calculated beforehand in the DFT code, with the same PAW files. A threshold shift is the vacuum step of a blank, which is the same stack with a layer of HfO₂, less this stack's.", "check_against_measurements": "This method missed its check: for six elements, differences between mean shifts were 0.32 V off, where 0.25 was allowed and predicting no change gives 0.44. That supports a large change's direction, and not its size. The other quantities are unchecked. No measured shift was compared for W. No measured shift was compared for Zr.", "limits": "There is no silicon channel, gate metal or fixed charge, and the layer was put at the interface by hand. The potentials have no explicit long-range electrostatics. PET-MAD's energies favour large dipoles more than r²SCAN's do, so it probably exaggerates differences between layers. The slab's free faces can set its gap. The melt's height is fixed by an assumed volume for each oxide, which the added thickness mostly repeats.", "note": "This is one small glass. Its step scatters from glass to glass by 0.6 to 1.2 V, depending on the layer, so only the mean of many is a prediction. A state's shares are as the DFT code divides it among the atoms, and another division would give other shares.", "zero_of_the_shifts": "The blank only adds HfO₂ to HfO₂, which should shift nothing, yet its vacuum step lies 0.26 ± 0.05 V from that of the stack with no layer, for an unknown cause. So the zero of these shifts is unsure by about that much, and those from the blank were mostly more negative than the measured ones. This layer's mean shift is negative from the blank and positive from the stack with no layer, so the calculation doesn't show which way it moves a threshold.", "threshold_shift_of_all_cells_V": {"mean": -0.053, "standard_error": 0.065, "cells": 128, "mean_from_the_stack_with_no_layer": 0.211}, "r2SCAN": {"vacuum_step_hafnia_less_silica_eV": -1.261, "slab_gap_eV": 2.966, "highest_filled_state_shares": {"O": 0.95, "Si": 0.0, "Hf": 0.04, "Zr": 0.01, "W": 0.0}, "lowest_empty_state_shares": {"O": 0.37, "Si": 0.0, "Hf": 0.07, "Zr": 0.0, "W": 0.56}, "threshold_shift_V": -0.347, "largest_force_left_eV_per_angstrom": 0.052, "dopants": {"W": {"effective_coordination_number": 4.78, "oxygen_bond_angstrom": 1.851, "share_of_its_oxygens_on_Si": 0.11, "share_of_its_oxygens_on_Hf": 0.79}, "Zr": {"effective_coordination_number": 4.94, "oxygen_bond_angstrom": 2.049, "share_of_its_oxygens_on_Si": 0.2, "share_of_its_oxygens_on_Hf": 0.75}}, "Si_O_Si_bridges": 44, "oxygens_on_one_Si": 8, "O_O_bonds": 0}, "structure_from_the_learned_potentials": {"cell_angstrom": [10.5, 10.5, 30.0], "elements": "O O O Si O Si O Si O O O Si Si O Si O Si O O Si O O O Si Si O O O Si Si O Si O Si O Si O Si O Si O O Si O Si O O O O Si O O O O O O O O O O Si O Si O Si O O O O O Si O Hf Hf O Hf O O O O O O Hf O Hf Hf O Hf O Hf O O O O O Hf Hf Hf O O Hf O Hf O O O O Hf Hf O O O Hf O O O Hf O O Hf O O O Hf O O O O O O Hf O Hf O O O Hf O O Hf O O Hf O O O Zr O O O O O O O O O O O O O O W W W Zr O W O Zr Zr O O", "tags": "1110100110100011111010010000001110010101011001001011010100111100100011102221121221221211112211121112121211212121221211222122212121112122121212211111111111111111111111111111", "positions_angstrom": [[2.946, 5.652, 10.022], [3.387, 2.022, 12.18], [4.404, 0.892, 9.906], [3.048, 6.274, 8.521], [5.613, 5.996, 10.089], [3.704, 4.766, 6.056], [3.866, 1.414, 7.566], [8.277, 0.496, 12.519], [9.772, 5.995, 13.299], [5.513, 8.206, 5.441], [4.244, 5.62, 12.296], [8.765, 9.824, 6.374], [5.03, 0.634, 8.383], [2.208, 0.648, 5.617], [0.732, 9.785, 12.184], [5.918, 8.645, 15.029], [5.701, 7.271, 9.085], [8.626, 7.617, 11.418], [8.473, 1.606, 9.877], [8.962, 6.721, 6.565], [1.941, 10.178, 13.275], [8.94, 5.704, 7.844], [10.147, 10.12, 5.529], [3.681, 6.45, 13.56], [7.987, 1.631, 8.36], [7.657, 6.452, 5.594], [0.04, 3.918, 9.002], [5.44, 9.821, 7.491], [5.764, 9.775, 5.884], [8.961, 4.293, 8.641], [7.683, 10.081, 11.325], [8.171, 8.828, 10.425], [0.353, 1.277, 8.984], [3.611, 1.467, 5.966], [2.461, 5.691, 5.453], [3.171, 9.362, 14.113], [8.666, 0.412, 7.563], [8.794, 2.768, 10.962], [1.766, 6.825, 7.7], [0.384, 10.162, 9.146], [6.324, 6.992, 7.638], [8.304, 4.145, 10.172], [3.71, 2.237, 10.614], [6.371, 1.542, 8.433], [6.106, 6.777, 6.033], [8.863, 8.371, 14.016], [8.414, 3.063, 7.711], [5.112, 5.533, 5.63], [1.189, 9.976, 10.607], [1.471, 6.856, 6.09], [6.781, 8.353, 9.684], [0.446, 8.215, 12.445], [4.819, 0.511, 5.289], [4.738, 6.347, 14.772], [8.879, 8.308, 6.97], [4.63, 3.594, 10.537], [3.632, 4.993, 7.676], [3.628, 3.132, 5.643], [3.539, 8.056, 13.24], [10.416, 2.732, 11.194], [9.498, 7.51, 12.796], [4.228, 0.128, 14.225], [1.202, 9.896, 6.036], [1.726, 8.403, 5.556], [4.354, 5.182, 10.749], [1.096, 9.805, 7.64], [4.09, 7.516, 8.719], [7.354, 10.024, 5.557], [8.12, 2.133, 12.294], [2.313, 2.679, 9.896], [0.723, 2.654, 9.765], [10.402, 6.494, 5.823], [4.126, 9.403, 24.277], [9.383, 9.398, 24.289], [5.273, 0.65, 24.711], [2.958, 9.48, 20.59], [2.315, 1.216, 16.34], [0.347, 2.398, 22.892], [8.369, 3.968, 17.693], [5.598, 5.902, 22.892], [5.269, 4.153, 24.706], [5.274, 7.165, 17.397], [4.122, 5.899, 24.276], [8.129, 2.398, 22.706], [2.774, 2.356, 20.475], [1.464, 0.65, 23.174], [5.312, 3.583, 17.401], [7.111, 3.529, 16.277], [9.546, 7.838, 20.534], [10.36, 4.046, 18.252], [0.35, 9.4, 22.894], [8.124, 5.902, 22.705], [1.983, 3.47, 18.539], [7.13, 4.188, 21.045], [7.318, 0.189, 13.782], [1.459, 7.649, 23.17], [3.33, 2.84, 17.194], [8.23, 9.482, 20.616], [1.555, 7.714, 20.983], [2.833, 0.655, 24.65], [3.081, 10.05, 17.321], [0.026, 7.644, 24.704], [2.868, 6.003, 20.538], [5.269, 7.65, 24.708], [1.75, 9.218, 18.843], [7.006, 7.596, 21.078], [8.087, 0.65, 24.668], [5.602, 7.584, 19.494], [4.124, 2.399, 24.279], [6.18, 1.914, 15.381], [2.872, 5.896, 22.687], [4.284, 9.286, 18.935], [1.46, 4.148, 23.172], [2.878, 9.411, 22.689], [7.671, 10.216, 16.351], [5.604, 9.403, 22.897], [8.321, 2.236, 20.59], [9.523, 3.826, 20.178], [2.829, 4.151, 24.645], [9.381, 2.396, 24.289], [0.344, 5.897, 22.889], [9.337, 0.575, 20.276], [8.084, 7.65, 24.662], [6.714, 4.15, 23.188], [0.026, 4.147, 24.706], [0.347, 4.208, 16.249], [2.876, 2.398, 22.688], [6.911, 0.6, 21.119], [2.83, 7.652, 24.64], [1.722, 0.659, 21.024], [8.445, 5.856, 20.518], [7.785, 7.526, 16.462], [9.378, 5.896, 24.288], [9.967, 6.014, 19.007], [8.083, 4.149, 24.662], [8.133, 9.408, 22.706], [9.324, 8.7, 15.925], [0.03, 0.647, 24.709], [5.031, 0.04, 16.827], [6.718, 0.651, 23.191], [4.117, 7.708, 20.878], [5.603, 2.4, 22.898], [6.714, 7.651, 23.189], [1.963, 4.2, 21.053], [10.24, 0.091, 15.645], [9.897, 0.162, 12.57], [0.517, 5.65, 14.827], [0.908, 2.33, 14.342], [9.486, 9.309, 9.511], [4.265, 0.515, 20.904], [10.374, 2.039, 17.617], [6.897, 5.301, 15.512], [2.793, 9.004, 15.653], [2.287, 5.823, 14.042], [4.522, 5.677, 19.499], [3.497, 3.254, 15.238], [3.581, 1.322, 18.587], [1.837, 6.529, 18.808], [6.797, 9.369, 19.2], [9.962, 8.563, 18.0], [4.565, 3.127, 20.272], [10.388, 1.865, 15.808], [6.266, 0.098, 15.37], [0.462, 7.708, 19.212], [2.896, 1.835, 14.075], [8.783, 2.497, 15.389], [6.134, 7.011, 15.868], [7.044, 6.002, 19.148], [5.928, 4.159, 19.315], [5.542, 0.575, 19.413], [6.893, 2.181, 19.133], [0.205, 7.275, 15.783]]}, "structure_after_r2SCAN": {"cell_angstrom": [10.5, 10.5, 30.0], "elements": "O O O Si O Si O Si O O O Si Si O Si O Si O O Si O O O Si Si O O O Si Si O Si O Si O Si O Si O Si O O Si O Si O O O O Si O O O O O O O O O O Si O Si O Si O O O O O Si O Hf Hf O Hf O O O O O O Hf O Hf Hf O Hf O Hf O O O O O Hf Hf Hf O O Hf O Hf O O O O Hf Hf O O O Hf O O O Hf O O Hf O O O Hf O O O O O O Hf O Hf O O O Hf O O Hf O O Hf O O O Zr O O O O O O O O O O O O O O W W W Zr O W O Zr Zr O O", "tags": "1110100110100011111010010000001110010101011001001011010100111100100011102221121221221211112211121112121211212121221211222122212121112122121212211111111111111111111111111111", "positions_angstrom": [[2.976, 5.621, 10.014], [3.451, 1.934, 12.117], [4.394, 0.812, 9.89], [3.048, 6.274, 8.521], [5.638, 5.936, 10.012], [3.704, 4.766, 6.056], [3.866, 1.414, 7.566], [8.335, 0.396, 12.431], [9.799, 5.768, 12.998], [5.513, 8.206, 5.441], [4.378, 5.396, 12.229], [8.765, 9.824, 6.374], [5.03, 0.634, 8.383], [2.208, 0.648, 5.617], [0.766, 9.63, 12.074], [6.024, 8.33, 14.804], [5.69, 7.257, 9.072], [8.636, 7.49, 11.222], [8.486, 1.592, 9.869], [8.962, 6.721, 6.565], [1.992, 9.956, 13.157], [8.94, 5.704, 7.844], [10.147, 10.12, 5.529], [3.707, 6.198, 13.448], [7.987, 1.631, 8.36], [7.657, 6.452, 5.594], [0.04, 3.918, 9.002], [5.44, 9.821, 7.491], [5.764, 9.775, 5.884], [8.961, 4.293, 8.641], [7.715, 10.017, 11.235], [8.182, 8.77, 10.329], [0.348, 1.268, 8.981], [3.611, 1.467, 5.966], [2.461, 5.691, 5.453], [3.214, 9.107, 13.96], [8.666, 0.412, 7.563], [8.806, 2.742, 10.96], [1.766, 6.825, 7.7], [0.389, 10.152, 9.118], [6.324, 6.992, 7.638], [8.312, 4.121, 10.177], [3.721, 2.178, 10.552], [6.371, 1.542, 8.433], [6.106, 6.777, 6.033], [8.9, 8.124, 13.812], [8.414, 3.063, 7.711], [5.112, 5.533, 5.63], [1.239, 9.916, 10.528], [1.471, 6.856, 6.09], [6.75, 8.353, 9.647], [0.466, 8.053, 12.24], [4.819, 0.511, 5.289], [4.691, 6.104, 14.718], [8.879, 8.308, 6.97], [4.664, 3.504, 10.388], [3.632, 4.993, 7.676], [3.628, 3.132, 5.643], [3.556, 7.796, 13.092], [10.427, 2.722, 11.189], [9.536, 7.306, 12.569], [4.312, -0.165, 14.062], [1.202, 9.896, 6.036], [1.726, 8.403, 5.556], [4.402, 5.082, 10.656], [1.096, 9.805, 7.64], [4.09, 7.516, 8.719], [7.354, 10.024, 5.557], [8.165, 2.041, 12.281], [2.311, 2.645, 9.887], [0.722, 2.646, 9.754], [10.402, 6.494, 5.823], [4.247, 9.088, 24.084], [9.504, 9.084, 24.096], [5.394, 0.335, 24.518], [3.066, 9.168, 20.415], [2.464, 0.947, 16.165], [0.468, 2.083, 22.699], [8.417, 3.674, 17.477], [5.719, 5.587, 22.698], [5.39, 3.838, 24.513], [5.405, 6.886, 17.233], [4.243, 5.585, 24.083], [8.25, 2.084, 22.513], [2.881, 2.045, 20.293], [1.585, 0.335, 22.981], [5.394, 3.352, 17.238], [7.156, 3.242, 16.077], [9.672, 7.57, 20.319], [10.43, 3.759, 18.025], [0.471, 9.085, 22.7], [8.245, 5.587, 22.512], [2.06, 3.205, 18.34], [7.244, 3.874, 20.852], [7.382, -0.006, 13.669], [1.58, 7.334, 22.977], [3.429, 2.592, 17.033], [8.325, 9.18, 20.421], [1.665, 7.381, 20.798], [2.954, 0.34, 24.456], [3.163, 9.767, 17.16], [0.147, 7.33, 24.511], [2.966, 5.685, 20.342], [5.39, 7.336, 24.514], [1.819, 8.934, 18.684], [7.126, 7.287, 20.883], [8.208, 0.336, 24.474], [5.699, 7.276, 19.318], [4.244, 2.085, 24.085], [6.201, 1.571, 15.361], [2.993, 5.582, 22.494], [4.361, 8.979, 18.772], [1.581, 3.833, 22.978], [2.999, 9.096, 22.496], [7.752, 9.864, 16.189], [5.725, 9.088, 22.704], [8.41, 1.917, 20.382], [9.606, 3.486, 19.944], [2.95, 3.837, 24.452], [9.502, 2.081, 24.095], [0.465, 5.582, 22.695], [9.425, 0.262, 20.051], [8.205, 7.336, 24.469], [6.835, 3.836, 22.995], [0.147, 3.832, 24.513], [0.35, 3.922, 16.027], [2.997, 2.083, 22.495], [7.011, 0.286, 20.922], [2.951, 7.337, 24.446], [1.83, 0.349, 20.832], [8.545, 5.538, 20.322], [7.886, 7.187, 16.24], [9.499, 5.582, 24.094], [10.075, 5.696, 18.841], [8.204, 3.835, 24.469], [8.254, 9.093, 22.513], [9.409, 8.382, 15.708], [0.151, 0.332, 24.516], [5.112, -0.371, 16.673], [6.839, 0.337, 22.998], [4.221, 7.395, 20.7], [5.724, 2.086, 22.705], [6.834, 7.336, 22.996], [2.052, 3.89, 20.865], [10.319, -0.208, 15.473], [9.946, 0.025, 12.481], [0.516, 5.309, 14.533], [1.002, 2.055, 14.198], [9.503, 9.287, 9.457], [4.364, 0.222, 20.706], [10.451, 1.748, 17.424], [6.93, 4.996, 15.264], [2.819, 8.742, 15.493], [2.295, 5.53, 13.802], [4.624, 5.387, 19.316], [3.573, 3.046, 15.096], [3.713, 1.047, 18.391], [1.95, 6.241, 18.599], [6.897, 9.056, 19.004], [10.102, 8.19, 17.738], [4.648, 2.864, 20.108], [10.435, 1.572, 15.621], [6.338, -0.245, 15.226], [0.573, 7.405, 19.01], [2.997, 1.582, 13.986], [8.824, 2.174, 15.192], [6.212, 6.707, 15.678], [7.151, 5.694, 18.965], [6.02, 3.864, 19.137], [5.646, 0.254, 19.21], [6.971, 1.869, 18.929], [0.26, 6.941, 15.474]]}, "run_times": ["melt and quench of 2 cells with the learned potential PET-MAD, 64 runs (172 atoms): 2,809 to 6,011 s each on 4 vCPUs (AMD EPYC, Intel Xeon).", "r²SCAN relaxation, 128 runs (172 atoms): 131 to 934 s each on 16 vCPUs (AMD EPYC, Intel Xeon).", "HSE06 single point, 4 runs (172 atoms): 763 to 1,164 s each on 16 vCPUs (Intel Xeon)."]}